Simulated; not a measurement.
{"formula": "HfO2", "space_group": "P4_2/mnm", "property": "point defect", "of": {"defect": "F on O's site"}, "method": {"name": "HSE06 supercell at one k-point, with the atoms held where r²SCAN left them after a search in PBEsol, and corrected for its size", "program": "VASP 6.6.1, with our DFT code for the band gap and the permittivities, and pydefect 0.10.1 for the correction"}, "notes": ["Charges from +1 to −1 were calculated, in a supercell of 72 atoms whose images lie 9.7 Å apart. There, at one mean-value k-point, away from Γ, VASP relaxed ten defect structures with PBEsol, and then, with r²SCAN, the best at each charge that the defect held. A relaxation stops, often at its first step in the second functional, once it is predicted to gain under 4 meV more in the first or 8 meV in the second, and that gain is counted. One that runs out of steps may have up to 50 meV left. The size correction (after Kumagai and Oba) uses a static permittivity of 25 to 29 by axis.", "VASP then ran HSE06 on three of the defect's structures and on the perfect cell, with the atoms held. Those are the states that were stable in r²SCAN or might become so, and the hybrid hasn't tested any other charge. The valence-band top is the perfect cell's highest level, moved by r²SCAN's step from its k-point to the true top, and the gap of 5.6 eV is HSE06's by our DFT code. These values leave out spin–orbit coupling, which hardly changes the ground state's gap.", "Only the nearest neighbours are listed, so longer bonds may be left out.", "The remaining notes are on the crystal's structure and ground state.", "The gap in r²SCAN is typically 20 to 30% too narrow, by our tests."], "caution": "Some of these results are doubtful; see the notes after them.", "values": {"host_band_gap_eV": 5.63, "stable_charges": null, "transition_levels": [{"charges": "+1/-1", "above_valence_band_eV": null, "below_conduction_band_eV": null}]}, "structure": {"cell": {"a": 4.838, "c": 3.22}, "sites": [["Hf", "2a", 0, 0, 0], ["O", "4f", 0.3051, 0.3051, 0]], "relaxed_in": "r²SCAN", "starting_structure": "a calculated one from the Materials Project"}, "ground_state": {"method": "r²SCAN", "program": "our DFT code", "energy_above_hull_meV_per_atom": 41, "magnetic_order": "none"}, "notes_on_the_results": {"notes": ["As the Fermi level rises through the gap, the defect's charge seems to go from +1 to −1. (+1/−1) isn't settled: at a charge of 0, the study in r²SCAN, with self-interaction taken out, traps its electron, and the hybrid binds it less than that study does, and by under 0.6 eV if at all, on a structure from that study. Whatever that state's energy, the charges +1 and −1 cross 5.37 eV above the valence-band top and 0.26 eV below the conduction-band bottom, so the donor level is at least that deep. The charge of −1 may not be stable at all, since the state at a charge of 0 may lie lower.", "Counting from the valence-band top, the study from r²SCAN's energies, in the same gap, has (+1/0) at 5.14 eV; (0/−1) unsettled at 5.36 eV. That study's energy at a charge of 0 isn't plain r²SCAN's, whose self-interaction tends to spread a carrier. The trapped electron's energy is taken from its orbital, as calculated in the same structure without that carrier.", "At a charge of +1, it has 3 Hf at 2.23 Å and 1 O at 2.65 Å, where O had 3 Hf at 2.09 Å and 1 O at 2.67 Å. At a charge of −1, it has 3 Hf at 2.17 to 2.23 Å, where O had 3 Hf at 2.09 Å, and lies 0.5 Å off the site.", "With self-interaction taken out, the study in r²SCAN traps an electron 0.49 eV from the conduction-band bottom, at a charge of 0. Methods can differ by half an eV or more on such a carrier, even on one structure.", "These further numbers aren't settled. A state at a charge of 0 isn't counted, since a carrier is bound less than in r²SCAN with its self-interaction taken out. If it is counted, then by HSE06's own states, at +1, 0 and −1, the metastable (+1/0) lies 0.16 eV below the conduction-band bottom.", "HSE06 often makes so wide a gap too narrow, by a few tenths of an eV or, in the widest, by over 2 eV, so levels may lie further from one edge or both than is given, and one just inside the true gap may be missed.", "The remaining notes are on the crystal's structure and ground state.", "The crystal lies 41 meV per atom above another structure of this formula, a measured one (COD 1528988) in space group P2_1/c."], "on_the_method": {"known_error": "Twenty donors' levels were 0.13 eV from measured ones on average, but the eight deeper than 0.1 eV were 0.3 off and the worst 1.2."}}, "run_times": {"this_property": ["Our DFT code, r²SCAN single point (6 atoms, 175 k-points): 6 s on 4 vCPUs (Intel Xeon).", "Our DFT code, HSE06 single point with band energies (6 atoms, 64 k-points, bands at 1 k-point): 12 s on 16 vCPUs (Intel Xeon).", "Our DFT code, r²SCAN single point with band energies (6 atoms, 250 k-points, bands at 4 k-points): 4 s on 4 vCPUs (Intel Xeon).", "Our DFT code, r²SCAN DFPT Γ-point phonons, permittivity and Born charges with their ground state (6 atoms, 175 k-points, further k-points of its own for the field's response): 26 s on 4 vCPUs (Intel Xeon).", "pydefect, finite-size charge corrections, 14 runs: 2 to 3 s each on 4 vCPUs (AMD EPYC), summing to 29 s.", "Its runs, timed or not, include those on the perfect crystal, and the semilocal search for the defect's structures."]}}